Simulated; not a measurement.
{"film": "amorphous In–Ga–Zn oxide (In:Ga:Zn = 1:2:1)", "defect": "two H in an oxygen vacancy", "method": "Plane-wave PAW DFT in VASP 6.6.1, with the potentials In_d, Ga_d_GW, Zn, O and H, at 450 eV, in a periodic amorphous cell of about 72 metal atoms, made self-consistent at the one k-point (¼, ¼, ¼). Each run begins with a rough one in PBEsol, which in a charged cell gives a BRMIX warning, as it starts from neutral atoms. Every run is a single point at a structure that r²SCAN relaxed in our DFT code, in a cell that a learned potential had quenched. A defect's structure is a minimum from a search about one site. It needn't be the lowest there, nor its charge the stable one. The cell has one defect for about 100 O, and a uniform background cancels any charge. Its O are matched to the perfect film's by the least movement, which also names any vacant site, and a distance from the defect is from the nearest of that site and its H. r²SCAN and LAK are meta-GGAs, and HSE06 is a screened hybrid. A quadrupole coupling, as NMR sees it, is C_Q = eQV_zz/h, where V_zz is the largest principal value in size of the electric field gradient at the nucleus, with the atoms at rest and no spin. η is that tensor's asymmetry, from 0 to 1, and near 1 the sign of C_Q means little. Q is 2.85783 for ²H, −25.58 for ¹⁷O, 772 for ¹¹⁵In, 107 for ⁷¹Ga and 122 for ⁶⁷Zn, in mb (Pyykkö, Mol. Phys. 116, 1328, 2018), the last good to 8%. The cores are frozen, so their polarisation is left out. The atoms described are any H, any hydroxyl's O, the nearest metal to any H on metal and, where electrons are trapped, the nearby metal or pair of metals whose spheres gain most s electrons in r²SCAN. Beside an H, those must also match the metals that hold the electrons in our DFT code. If that leaves no O or no metal, the most changed one is added, which is that within 4 Å whose 1s level the defect moves most, up or down. In, Ga and Zn count as bonded to O within 2.65, 2.35 and 2.5 Å, and to H within 2.45, 2.2 and 2.25, and H to O within 1.3.", "film's_making": "The film is modelled by 8 cubic, periodic and stoichiometric cells of 171 atoms, with no surface and no hydrogen of their own. A learned potential cooled each from a melt, at 10 K/ps from 1,900 to 700 K, at no pressure. r²SCAN relaxed the cells to zero pressure, though a cube keeps a shear stress of about 1 GPa, and aged them: it put a vacancy (neutral, and +2) or a proton at each O, or a hydride beside each metal atom, relaxed, undid that and relaxed again, and kept any form that was over 0.04 eV lower with no O–O or metal–metal bond. A wider search can still find lower ones. A sputtered or ALD film isn't made so, and its structure may differ.", "known_errors": "Against PySCF's r²SCAN with all electrons in 11 small molecules, the gradients at In, Ga and Zn were on average 10 to 12% too small with the usual potentials, and 2 to 4% with semicore ones, which free the next s and p shells. With either they were about 4% too small at O, and 3% too large at H. In four cells of amorphous InGaZnO₄, semicore potentials raised In's by 10%, Ga's by 9% and Zn's by 4%. No value here is corrected for that. In five defects' cells with the usual potentials, a cutoff of 600 eV or four k-points moved an element's in r²SCAN by under 1% on average. No larger cell was tried, and no second code has repeated a film.", "lab_check": "Against seven measured couplings of Zn, Ga and O in crystalline oxides and hydroxides, r²SCAN's median miss was 20%, which misses our bar of 15%, LAK's 20% and HSE06's 18%. r²SCAN's were 20 to 26% too small at three Ga, 43% at the one Zn, and up to 17% too large at three O. With semicore potentials, which we tried afterwards, its median miss was 18%. We found none at In or H, or in a film.", "series": "Quadrupole couplings: pairs of H in oxygen vacancies in amorphous In–Ga–Zn oxide (In:Ga:Zn = 1:2:1)", "cell": {"name": "cell 3, site 150", "atoms_with_no_defect": "In18 Ga36 Zn18 O99", "side_Å": 12.83, "film's_density_g/cm³": 5.66}, "charge": "+2", "hydrogen_is": "one H on metal and a hydroxyl", "metals_about_the_vacant_site_in_the_perfect_film": "InGa2Zn", "atoms_within_4_Å_of_the_defect_or_described_below,_by_their_numbers_in_this_cell,_xyz_in_Å": "the vacant site: -0.22 0.03 -0.09; H 170: 0.00 0.00 0.00; H 171: 3.09 0.30 -0.15; O 91: 2.77 0.08 -1.04; Zn 71: 1.01 -1.15 -0.74; In 17: 0.30 1.69 0.93; Ga 53: -1.89 -1.33 0.92; O 120: -1.29 2.13 -0.61; Zn 66: 2.22 1.89 -1.82; Zn 65: 4.24 -0.97 -1.95; O 153: 5.60 1.22 -0.15; O 95: 1.22 0.30 2.39; Ga 26: 5.38 -0.30 1.18; O 148: 1.52 -2.10 0.82; O 152: -1.33 -2.45 -0.47; O 80: 5.05 -1.68 -0.24; O 158: -2.99 0.08 0.56; Ga 19: -1.02 1.52 -2.38; O 119: 4.76 1.23 2.15; Ga 21: 0.85 -1.52 2.49; O 100: -1.00 -1.52 2.48; O 136: -1.93 -0.09 -2.65; O 166: 0.78 -1.74 -2.54; O 143: 4.22 -1.40 2.29; O 147: 0.72 1.27 -2.90; O 150: 1.27 2.94 -0.52; In 1: 3.44 -2.76 0.95; Ga 28: 5.06 2.66 0.96; O 98: -1.29 2.43 2.09; Zn 70: -2.92 2.08 0.66; In 9: -1.27 -2.20 -2.58; O 117: 4.05 3.70 -0.13; O 105: 5.41 0.23 -2.96; O 159: 3.48 2.83 -2.94; O 132: 1.85 2.90 2.33; Ga 32: 6.35 1.33 -1.81", "about_this_form": ["The film doesn't go back once this defect is undone, so its changes include a lasting rearrangement."], "nuclei": [{"nucleus": "²H of atom 170", "is": "an H on metal", "neighbours_(and_how_many_O_each_metal_has)": "Zn at 1.70 Å (3 O), In at 1.95 Å (5 O); nearest O at 2.56 and 2.70 Å", "C_Q_MHz": {"r²SCAN": 0.054, "LAK": 0.056, "HSE06": 0.056}, "η": {"r²SCAN": 0.31, "LAK": 0.31, "HSE06": 0.33}}, {"nucleus": "²H of atom 171", "is": "a hydroxyl's H", "neighbours_(and_how_many_O_each_metal_has)": "nearest O at 0.966 and 2.67 Å; its O has Zn at 2.03 Å (4 O), Zn at 2.05 Å (4 O), Zn at 2.17 Å (3 O)", "C_Q_MHz": {"r²SCAN": 0.306, "LAK": 0.307, "HSE06": 0.307}, "η": {"r²SCAN": 0.04, "LAK": 0.04, "HSE06": 0.04}}, {"nucleus": "¹⁷O of atom 91", "is": "a hydroxyl's O", "neighbours_(and_how_many_O_each_metal_has)": "Zn at 2.03 Å (4 O), Zn at 2.05 Å (4 O), Zn at 2.17 Å (3 O); H at 0.966 Å", "from_the_defect_Å": 0.97, "in_the_perfect_film": "Zn at 1.89 Å (4 O), Zn at 1.92 Å (4 O), Zn at 1.94 Å (4 O)", "moved_from_there_Å": 0.08, "in_the_perfect_film_in_r²SCAN": {"C_Q_MHz": 3.33, "η": 0.43}, "C_Q_MHz": {"r²SCAN": -6.78, "LAK": -7.13, "HSE06": -6.76}, "η": {"r²SCAN": 0.27, "LAK": 0.23, "HSE06": 0.27}}, {"nucleus": "⁶⁷Zn of atom 71", "is": "the nearest metal to an H on metal", "neighbours": "O at 1.90, 1.91 and 2.17 Å; H at 1.70 Å; nearest metal In at 3.11 Å", "from_the_defect_Å": 1.7, "in_the_perfect_film": "O at 1.93, 1.94, 1.95 and 2.03 Å; nearest metal Ga at 3.10 Å", "moved_from_there_Å": 0.27, "in_the_perfect_film_in_r²SCAN": {"C_Q_MHz": 18.4, "η": 0.43}, "C_Q_MHz": {"r²SCAN": -26.8, "LAK": -27.0, "HSE06": -27.7}, "η": {"r²SCAN": 0.73, "LAK": 0.76, "HSE06": 0.74}}], "other_atoms_within_4_Å": {"columns": "the atom (and its neighbours), its distance from the defect in Å, C_Q in MHz in the perfect film in r²SCAN, the same here in r²SCAN, LAK and HSE06, and η here in r²SCAN", "rows": ["In 17 (5 O and 1 H, was 5 O) 1.95 -111 103 101 109 0.93", "Ga 53 (4 O, was 5 O) 2.38 18.0 22.8 23.1 23.5 0.55", "O 120 (In2GaZn, was InGaZn) 2.42 4.58 -2.69 -2.62 -2.72 0.56", "Zn 66 (4 O) 2.46 15.7 12.4 12.7 12.7 0.97", "Zn 65 (4 O) 2.49 -19.3 14.0 14.4 14.4 0.19", "O 153 (Ga3) 2.67 5.52 5.08 4.72 5.28 0.20", "O 95 (InGa2) 2.70 5.58 5.40 4.98 5.65 0.32", "Ga 26 (5 O) 2.72 14.2 16.0 16.0 16.4 0.55", "O 148 (InGaZn) 2.72 4.64 5.14 4.69 5.38 0.40", "O 152 (InGa2) 2.74 4.97 4.94 4.65 5.15 0.39", "O 80 (InGa2Zn) 2.79 -2.90 -2.61 -2.57 -2.65 0.94", "O 158 (Ga2Zn) 2.84 5.04 5.74 5.42 5.92 0.25", "Ga 19 (4 O) 2.85 21.4 17.1 17.1 17.7 0.37", "O 119 (Ga3) 3.00 4.53 4.36 4.08 4.55 0.34", "Ga 21 (4 O) 3.03 12.5 15.3 15.2 15.5 0.72", "O 100 (InGa2) 3.07 5.52 5.75 5.35 6.00 0.30", "O 136 (InGa2) 3.09 5.25 5.63 5.20 5.90 0.18", "O 166 (InGaZn2) 3.18 2.32 2.61 2.40 2.76 0.50", "O 143 (InGa2) 3.19 5.48 5.42 5.00 5.65 0.64", "O 147 (GaZn2) 3.21 4.38 4.95 4.63 5.10 0.50", "O 150 (In2Zn2) 3.22 -2.45 -2.18 -2.17 -2.23 0.93", "In 1 (5 O) 3.27 191 165 162 174 0.80", "Ga 28 (4 O) 3.28 36.3 38.7 38.6 39.8 0.18", "O 98 (InGaZn2) 3.41 3.57 3.38 3.16 3.56 0.10", "Zn 70 (5 O) 3.47 23.1 -16.1 -16.5 -16.7 0.97", "In 9 (5 O) 3.50 288 274 270 288 0.87", "O 117 (InGaZn) 3.53 5.92 5.81 5.47 6.02 0.62", "O 105 (GaZn3) 3.64 1.75 -1.76 -1.65 -1.86 0.90", "O 159 (In2Zn2) 3.78 1.44 1.46 1.45 1.47 0.77", "O 132 (InGa2Zn, was InGa2) 3.80 4.38 4.33 4.02 4.53 0.35", "Ga 32 (4 O) 3.80 7.0 10.7 10.8 11.2 0.66"]}, "run_times": ["r²SCAN ground state, with core levels and field gradients, in VASP, 2 runs (171 to 172 atoms): 829 to 964 s each on 16 vCPUs (AMD EPYC, Intel Xeon).", "LAK ground state, with core levels and field gradients, in VASP (172 atoms): 801 s on 16 vCPUs (Intel Xeon).", "HSE06 ground state, with core levels and field gradients, in VASP (172 atoms): 3,785 s on 16 vCPUs (AMD EPYC)."]}